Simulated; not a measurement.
{"formula": "GeSb4S7", "space_group": "P2_1/m", "property": "electronic permittivity and Born charges", "method": {"name": "HSE06 perturbation theory, with the ions held, on the structure from r²SCAN+rVV10", "program": "dft", "known_error": "In our tests of HSE06 on 19 crystals without moments, the electronic permittivity was typically 2% from the measured one, and at worst 35% too low."}, "notes": ["The indices and the reflectance, at normal incidence, hold well below the gap and above the vibrations, and the polarisability is by Clausius and Mossotti's relation. A single permittivity is a mean over directions, and the single index and the reflectance follow from the mean electronic permittivity. The principal indices are listed lowest first, and the birefringence is their spread.", "Tensors have x along a and y in the plane of a and b, and a Born tensor is that of the atom at its site's listed position, with a row for each direction of the field. An element's sites are numbered in the structure's order.", "The structure's stability wasn't tested in HSE06.", "The values leave out spin–orbit coupling.", "The remaining notes are on the crystal's structure and ground state.", "The gap in r²SCAN+rVV10 is typically 20 to 30% too narrow, by our tests."], "caution": "Some of these results are doubtful; see the notes after them.", "structure": {"cell": {"a": 11.343, "b": 3.814, "c": 13.97, "beta": 104.97}, "sites": [["Ge", "2e", 0.1377, 0.25, 0.2924], ["Sb", "2e", 0.4245, 0.25, 0.8759], ["Sb", "2e", 0.555, 0.25, 0.613], ["Sb", "2e", 0.8378, 0.25, 0.0272], ["Sb", "2e", 0.8479, 0.25, 0.4515], ["S", "2e", 0.0099, 0.25, 0.6088], ["S", "2e", 0.026, 0.25, 0.8923], ["S", "2e", 0.261, 0.25, 0.4617], ["S", "2e", 0.3926, 0.25, 0.0434], ["S", "2e", 0.5409, 0.25, 0.3172], ["S", "2e", 0.7386, 0.25, 0.7524], ["S", "2e", 0.7467, 0.25, 0.1744]], "relaxed_in": "r²SCAN+rVV10", "starting_structure": "a guess, made by putting other elements into another crystal's structure, and relaxing or resizing it with learned potentials"}, "values": {"electronic_permittivity": 10.3, "refractive_index": 3.21, "principal_refractive_indices": [2.72, 3.301, 3.563], "birefringence": 0.843, "reflectance_below_the_gap": 0.276, "electronic_polarisability_Å3_per_formula_unit": 52.7, "electronic_permittivity_tensor": [[10.9, 0, -0.29], [0, 12.7, 0], [-0.29, 0, 7.42]], "born_charges_e": [{"site": "Ge", "mean": 2.96, "tensor": [[2.54, 0, -0.4], [0, 3.99, 0], [0.14, 0, 2.35]]}, {"site": "Sb1", "mean": 4.52, "tensor": [[3.92, 0, 0.6], [0, 6.84, 0], [0.47, 0, 2.8]]}, {"site": "Sb2", "mean": 3.72, "tensor": [[4.42, 0, 0.92], [0, 5.05, 0], [-0.22, 0, 1.7]]}, {"site": "Sb3", "mean": 4.19, "tensor": [[5.89, 0, -1.52], [0, 4.79, 0], [-0.07, 0, 1.89]]}, {"site": "Sb4", "mean": 4.78, "tensor": [[5.29, 0, -0.43], [0, 6.74, 0], [-1.1, 0, 2.33]]}, {"site": "S1", "mean": -2.87, "tensor": [[-3.59, 0, 0.02], [0, -3.94, 0], [0.78, 0, -1.09]]}, {"site": "S2", "mean": -2.87, "tensor": [[-3.34, 0, -0.19], [0, -4.12, 0], [-0.28, 0, -1.13]]}, {"site": "S3", "mean": -3.5, "tensor": [[-3.59, 0, 0.87], [0, -4.17, 0], [0.53, 0, -2.76]]}, {"site": "S4", "mean": -3.01, "tensor": [[-3.16, 0, -0.83], [0, -3.72, 0], [-0.82, 0, -2.13]]}, {"site": "S5", "mean": -2.71, "tensor": [[-2.43, 0, 0.48], [0, -4.41, 0], [0.61, 0, -1.28]]}, {"site": "S6", "mean": -2.37, "tensor": [[-2.64, 0, -0.71], [0, -3.31, 0], [-0.06, 0, -1.16]]}, {"site": "S7", "mean": -2.85, "tensor": [[-3.31, 0, 1.19], [0, -3.73, 0], [0.02, 0, -1.51]]}]}, "ground_state": {"method": "r²SCAN+rVV10", "program": "dft", "energy_above_hull_meV_per_atom": 25, "magnetic_order": "none"}, "notes_on_the_results": {"notes": ["Those differ slightly, which adds to the error of any difference between the runs, and can by itself fail a check.", "The field's first k-mesh was too coarse, so HSE06's response is from a finer one.", "Where the gap without exact exchange is narrow or closed, as it is here, HSE06's electronic permittivity can be far off.", "The remaining notes are on the crystal's structure and ground state.", "Learned potentials relaxed some other structures of this formula and put them higher, and DFT didn't calculate them, so one may still be lower."]}, "run_times": {"this_property": ["HSE06 single point (24 atoms, 18 k-points): 22 s on 16 vCPUs (AMD EPYC).", "HSE06 DFPT permittivity and Born charges with their ground state (24 atoms, 18 k-points): 46 min on 32 vCPUs (Intel Xeon).", "r²SCAN DFPT permittivity and Born charges with their ground state (24 atoms, 18 k-points): 3.6 min on 16 vCPUs (Intel Xeon).", "r²SCAN DFPT permittivity and Born charges with their ground state (24 atoms, 42 k-points, further k-points of its own for the field's response): 2.0 min on 16 vCPUs (AMD EPYC).", "HSE06 DFPT permittivity and Born charges with their ground state (24 atoms, 81 k-points, further k-points of its own for the field's response): 17 min on 32 vCPUs (Intel Xeon).", "Together these used 35 vCPU-hours."]}}